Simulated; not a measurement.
{"formula": "Sr2CaO3", "space_group": "P-3m1", "property": "point defect", "of": {"defect": "interstitial Ca"}, "method": {"name": "r²SCAN supercell at one k-point, searched from several starting structures in PBEsol, relaxed in VASP, given its energies by single points in our DFT code, corrected for its size, and set against HSE06's band edges", "program": "VASP 6.6.1 for the supercells' structures, with our DFT code for their energies, our DFT code for the band edges and the permittivity, and pydefect 0.10.1 for the correction", "known_error": "This sort of defect wasn't checked systematically, but donors' levels deeper than 0.1 eV were 0.4 eV from measured ones on average, and anion vacancies' 0.6 eV; formation energies were 0.5 eV off for Schottky and Frenkel pairs, nearly all in halides, and a like calculation of neutral oxygen vacancies was 0.8 eV off. All those tests but the oxygen vacancies' had VASP's energies for the supercells, and not our DFT code's. The cells weren't relaxed again in our DFT code, which would usually change the energies only slightly."}, "notes": ["Charges from +2 to 0 were calculated, in a supercell of 54 atoms whose images lie 10.7 Å apart. There, at one mean-value k-point, away from Γ, VASP relaxed seven defect structures with PBEsol, and then, with r²SCAN, the best at each charge that the defect held. A relaxation stops, often at its first step in the second functional, once it is predicted to gain under 4 meV more in the first or 8 meV in the second, and that gain is counted. One that runs out of steps may have up to 50 meV left. The size correction (after Kumagai and Oba) uses a static permittivity of 16.2 to 16.4 by axis.", "Only its likeliest places were calculated, so a lower one may have been missed. Only the nearest neighbours are listed, so longer bonds may be left out. HSE06 often makes so wide a gap too narrow, by a few tenths of an eV or, in the widest, by over 2 eV, so levels may lie further from one edge or both than is given, and one just inside the true gap may be missed. The edges' error also passes into the formation energies of charged states, and of those with a shallow or localised carrier.", "The remaining notes are on the crystal's structure and ground state.", "The gap in r²SCAN is typically 20 to 30% too narrow, by our tests."], "caution": "Some of these results are doubtful; see the notes after them.", "values": {"host_band_gap_eV": 4.87, "stable_charges": [2, 1], "further_charges_may_be_stable": true, "transition_levels": [{"charges": "+2/+1", "above_valence_band_eV": null, "below_conduction_band_eV": null}], "formation_energy_with_fermi_level_at_valence_band_top_eV": {"+2": -2.88, "+1": null}, "formation_energy_with_fermi_level_in_mid_gap_eV": 1.99, "growth_for_these_energies": {"favours_the_defect": "most", "chemical_potentials_from_elements_at_0_K_eV": {"Ca": -0.49}, "in_equilibrium_with": ["the phases into which the crystal would decompose, in its place", "elemental Sr", "solid CaO from the Materials Project", "solid SrO from the Materials Project"]}, "opposite_growth": {"chemical_potentials_from_elements_at_0_K_eV": {"Ca": -5.34}, "in_equilibrium_with": ["the phases into which the crystal would decompose, in its place", "O₂ gas at 1000 K and 1 bar", "solid CaO from the Materials Project"], "adds_to_formation_energy_eV": 4.85}}, "structure": {"cell": {"a": 3.561, "c": 8.746}, "sites": [["Sr", "2d", "1/3", "2/3", 0.327], ["Ca", "1a", 0, 0, 0], ["O", "1b", 0, 0, 0.5], ["O", "2d", "1/3", "2/3", 0.8459]], "relaxed_in": "r²SCAN", "starting_structure": "a calculated one from the Open Quantum Materials Database"}, "ground_state": {"method": "r²SCAN", "program": "our DFT code", "energy_above_hull_meV_per_atom": 25, "magnetic_order": "none"}, "notes_on_the_results": {"notes": ["Aligned by the mean electrostatic potential, HSE06's valence-band top lies 0.74 eV below r²SCAN's, and its conduction-band bottom 0.32 eV above r²SCAN's, whose gap is 3.81 eV with the supercell's settings. Unless it is said below, a deep level stays put while those edges move, so its depth changes by that edge's shift.", "The formation energies and levels are from single points in our DFT code with r²SCAN, at the same k-point, on the structures that VASP relaxed: the perfect cell's and the defect's at charges of +2 and 0. The elements' energies are our DFT code's too, as the chemical potentials are. The structures, the spins, the orbitals that decide which states count, the trapped electron's binding and the band masses are VASP's. So are r²SCAN's own gap and band edges above.", "The level (+2/+1) isn't settled: at a charge of +1, the search for a trapped electron found only one that has at most a quarter of its orbital on any one atom, and whose depth this method can't give. Such a carrier can still be a small polaron that one atom shares with its neighbours. By r²SCAN or r²SCAN+rVV10, with the self-interaction taken out, most that we examined had over two thirds of their orbital on seven atoms. It isn't known whether the defect can turn negative.", "At a charge of +2, it has 4 O at 2.11 to 2.16 Å.", "At a charge of 0 it or the atoms near it can rearrange, but the best such structure that was found misses being stable by 0.74 eV where it comes nearest: it has 4 O at 2.17 to 2.27 Å and 3 Sr at 2.62 Å.", "These energies put the crystal 25 meV per atom above its competing phases of other formulas, which is within the functional's error, so it is taken as level with them, which narrows the chemical potentials' range or fixes them. From its element at 0 K, whatever else that would form, it costs 0.49 eV less.", "These further numbers aren't settled. At a charge of +1 the search for a trapped electron found one that is bound by 0.58 eV, but only 19% of it lies on its leading atom. The distortion that traps the electron costs 1.14 eV, so that its light would peak at 3.15 eV.", "Whether a charge more negative than +1 is stable isn't known, since that turns on an energy that this method can't give.", "These numbers aren't settled, and are only for information. With the Fermi level at the valence-band top, the formation energy came out at 1.88 eV or less at a charge of +1 and 6.72 eV or less at 0. A bound isn't a run's energy, but that of the next charge with a weakly bound carrier added.", "O₂ is taken as no richer than at 1000 K and 1 bar, and all else is at 0 K. With the Fermi level less than 1.44 eV above the valence-band top its energy is below zero, so it would form until it had pushed the Fermi level back."]}, "run_times": {"this_property": ["Our DFT code, r²SCAN single point (6 atoms, 144 k-points): 5 s on 4 vCPUs (AMD EPYC).", "Our DFT code, HSE06 single point with band energies (6 atoms, 81 k-points, bands at 1 k-point): 13 s on 16 vCPUs (AMD EPYC).", "Our DFT code, r²SCAN single point with band energies (6 atoms, 243 k-points, bands at 4 k-points): 5 s on 4 vCPUs (AMD EPYC).", "Our DFT code, r²SCAN DFPT Γ-point phonons, permittivity and Born charges with their ground state (6 atoms, 144 k-points, further k-points of its own for the field's response): 26 s on 4 vCPUs (AMD EPYC).", "pydefect, finite-size charge corrections, 12 runs: 2 to 4 s each on 4 vCPUs (AMD EPYC), summing to 29 s.", "Our DFT code, r²SCAN single point, 3 runs (1 k-point): from 12 s (55 atoms, charged cell) to 16 s (54 atoms) on 4 vCPUs (Intel Xeon), summing to 40 s.", "Its runs, timed or not, include those on the perfect crystal, and any on an element, but not those behind its hull of competing phases."]}}